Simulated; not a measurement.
{"formula": "SrMgSi", "space_group": "Pnma", "property": "point defect", "of": {"defect": "interstitial Sr"}, "method": {"name": "r²SCAN supercell at one k-point, searched from several starting structures in PBEsol, corrected for its size, and set against HSE06's band edges", "program": "VASP 6.6.1, with our DFT code for the band edges and the permittivity, and pydefect 0.10.1 for the correction"}, "notes": ["Charges from +2 to 0 were calculated, in a supercell of 48 atoms whose images lie 11.5 Å apart. There, at one mean-value k-point, away from Γ, VASP relaxed nine defect structures with PBEsol, and then, with r²SCAN, the best at each charge that the defect held. A relaxation stops, often at its first step in the second functional, once it is predicted to gain under 4 meV more in the first or 8 meV in the second, and that gain is counted. One that runs out of steps may have up to 50 meV left. The size correction (after Kumagai and Oba) uses a static permittivity of 24 to 30 by axis, from our DFT code's perturbation theory with r²SCAN. That functional gives this crystal a direct gap of only 0.27 eV, so the permittivity is a rough one, from a coarse k-mesh that avoids the points of high symmetry.", "Aligned by the mean electrostatic potential, HSE06's valence-band top lies 0.16 eV below r²SCAN's, and its conduction-band bottom 0.04 eV below r²SCAN's, whose gap is 0.23 eV with the supercell's settings. Unless it is said below, a deep level stays put while those edges move, so its depth changes by that edge's shift.", "Only its likeliest places were calculated, so a lower one may have been missed. Only the nearest neighbours are listed, so longer bonds may be left out.", "The remaining notes are on the crystal's structure and ground state.", "A real form can lie above another if it is made at high pressure or temperature. DFT can also misrank two forms, as r²SCAN puts rutile above anatase, and hcp Co above bcc."], "caution": "The crystal's structure or ground state is in some doubt; see the notes after the results.", "values": {"host_band_gap_eV": 0.35, "stable_charges": [2, 1, 0], "further_charges_may_be_stable": true, "transition_levels": [{"charges": "+2/+1", "above_valence_band_eV": 0.32, "below_conduction_band_eV": 0.03, "kind": "shallow donor"}, {"charges": "+1/0", "above_valence_band_eV": 0.35, "below_conduction_band_eV": 0.01, "kind": "shallow donor"}], "formation_energy_with_fermi_level_at_valence_band_top_eV": {"+2": 2.88, "+1": 3.21, "0": 3.56}, "formation_energy_with_fermi_level_in_mid_gap_eV": 3.24, "growth_for_these_energies": {"favours_the_defect": "most", "chemical_potentials_from_elements_at_0_K_eV": {"Sr": -0.11}, "in_equilibrium_with": ["solid SrMg₂ from the Materials Project", "solid Sr₂Si from the Materials Project"]}, "opposite_growth": {"chemical_potentials_from_elements_at_0_K_eV": {"Sr": -0.88}, "in_equilibrium_with": ["solid SrMg₂Si₂ (structure by analogy)"], "adds_to_formation_energy_eV": 0.77}}, "structure": {"cell": {"a": 7.82, "b": 4.597, "c": 8.476}, "sites": [["Sr", "4c", 0.0139, 0.25, 0.1843], ["Mg", "4c", 0.1427, 0.25, 0.5646], ["Si", "4c", 0.2824, 0.25, 0.8923]], "relaxed_in": "r²SCAN", "starting_structure": "a calculated one from the Materials Project"}, "ground_state": {"method": "r²SCAN", "program": "our DFT code", "energy_above_hull_meV_per_atom": 12, "magnetic_order": "none"}, "notes_on_the_results": {"notes": ["The level (+2/+1) is shallow: no deeper state of its electron was found by a search that began in PBEsol, and a hydrogen-like model with a calculated band mass of 0.4 free-electron masses binds it by roughly 0.032 eV. The level (+1/0) is shallow: no deeper state of its electron was found by a search that began in PBEsol, and a hydrogen-like model with a calculated band mass of 0.4 free-electron masses binds it by under 0.01 eV.", "At a charge of +2, it has 4 Si at 3.00 to 3.06 Å, 3 Mg at 3.43 to 3.57 Å and 6 Sr at 3.55 to 3.65 Å, and one Mg atom has moved 3.5 Å away from it.", "From its element at 0 K, whatever else that would form, it costs 0.11 eV less.", "No run was made at a negative charge, since the search stops where PBEsol shows no level of the defect's own for more electrons, so such a state isn't ruled out. At a charge of +2, two of the structures began with this Sr exchanged with a nearby Mg. Low-lying results were relaxed at neighbouring charges too. The promising ones were relaxed with r²SCAN too, and were to count only where they lay over 0.05 eV below the best other structure. In VASP's runs with r²SCAN, those led to a lower structure than the rest of the search did, by 0.55 eV at +2. At +2 this Sr has taken the place of one Mg, and lies 0.18 Å from that site. So the defect is there really Sr on Mg's site, with an interstitial Mg 3.43 Å away. At +2 that Mg has 1 Mg at 2.58 Å, 4 Si at 2.68 to 2.98 Å and 4 Sr at 2.91 to 3.43 Å. No barrier between the forms was calculated, so a higher one may persist, with other levels. With a shallow or a trapped carrier, the defect keeps the form that it has at the charge which binds that carrier. The distortions that might trap a carrier at +2 were sought only on the Sr and the atoms nearest it, which needn't include the displaced Mg. Once this Sr has the site of one Mg, and that atom lies about 3.7 Å away or more, the two are taken as separate defects, and aren't counted here. Those may together cost less.", "Where this defect's charge is +2, an atom has left its site, or a carrier lies some way off, so the defect has no clear centre. The size correction's point charge is then put at whichever of several places, among the defect's parts, makes the correction largest. One point charge describes so extended a defect only roughly, so that energy and its levels are less sure.", "The remaining notes are on the crystal's structure and ground state.", "The crystal lies 12 meV per atom above another structure of this formula, one built by analogy with a form of BaMgSi, in space group P4/nmm.", "In r²SCAN, a gap as narrow as this crystal's is often half the real one, or less."], "on_the_method": {"known_error": "This sort of defect wasn't checked systematically, but donors' levels deeper than 0.1 eV were 0.4 eV from measured ones on average, and anion vacancies' 0.6 eV; formation energies were 0.5 eV off for Schottky and Frenkel pairs, nearly all in halides, and a like calculation of neutral oxygen vacancies was 0.8 eV off."}}, "run_times": {"this_property": ["Our DFT code, r²SCAN single point (12 atoms, 45 k-points): 5 s on 4 vCPUs (AMD EPYC).", "Our DFT code, HSE06 single point with band energies, 2 runs (12 atoms, 54 k-points, bands at 4 k-points): 80 to 91 s each on 16 vCPUs (Intel Xeon).", "Our DFT code, r²SCAN single point with band energies (12 atoms, 72 k-points, bands at 4 k-points): 7 s on 4 vCPUs (AMD EPYC).", "Our DFT code, r²SCAN DFPT permittivity and Born charges with their ground state (12 atoms, 45 k-points): 98 s on 16 vCPUs (Intel Xeon).", "Our DFT code, r²SCAN DFPT Γ-point phonons with their ground state (12 atoms, 45 k-points): 7.0 min on 16 vCPUs (Intel Xeon).", "pydefect, finite-size charge corrections, 9 runs: 1 to 4 s each on 4 vCPUs, summing to 23 s.", "Its runs, timed or not, include those on the perfect crystal, and any on an element, but not those behind its hull of competing phases."]}}